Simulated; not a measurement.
{"formula": "Sc2Ge", "space_group": "P4/nmm", "property": "phonon-limited electrical resistivity", "method": {"name": "An attempt at harmonic phonons and their coupling to each spin's electrons by linear response in PBEsol, without spin–orbit coupling", "program": "dft", "known_error": "It leaves out magnons and disorder of the spins, and in our tests it gave 0.24 to 0.79 times the measured resistivities of seven magnets that are ordered at 300 K, and Fe's current a polarisation of 21%, against 77% measured in a film (arXiv:2412.20531)."}, "notes": ["It's in PBEsol since we don't run r²SCAN's linear response on magnets."], "caution": "The crystal's structure or ground state is in some doubt; see the notes after the results.", "structure": {"origin_choice": 2, "cell": {"a": 4.074, "c": 7.458}, "sites": [["Sc", "2a", 0.75, 0.25, 0], ["Sc", "2c", 0.25, 0.25, 0.352], ["Ge", "2c", 0.25, 0.25, 0.7267]], "relaxed_in": "r²SCAN", "starting_structure": "a calculated one from the Alexandria database"}, "values": {"resistivity_300K_microohm_cm": null}, "ground_state": {"method": "r²SCAN", "program": "dft", "energy_above_hull_meV_per_atom": 57, "magnetic_order": "ferromagnetic", "kind_of_order_is_decided_in_this_method": false}, "notes_on_the_results": {"notes": ["No value is given. PBEsol loses its moments, so the response would be of another state than the ground state's. Either state may be the real one.", "The remaining notes are on the crystal's structure and ground state.", "The magnetic order is undecided, since the lowest states are too close to rank with confidence. DFT often gives a metal weak moments that the real one lacks, so this one's may not be real."]}, "run_times": {"this_property": ["PBEsol single point, 3 runs (6 atoms): from 4 s (64 k-points, spin-polarised) to 13 s (720 k-points, spin-polarised) on 4 vCPUs (Intel Xeon), summing to 25 s.", "PBEsol relaxation (6 atoms, 294 k-points, 6 steps): 9 s on 4 vCPUs (Intel Xeon).", "Together these used 2.3 vCPU-minutes."]}}